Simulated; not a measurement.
{"formula": "Sr4ZnGa3", "space_group": "Imm2", "property": "Bader charges", "method": {"name": "r²SCAN, with Bader's analysis of the density", "program": "our DFT code", "known_error": "In our tests on over 100 crystals, our DFT code's and VASP's mean charges of an element differed by 0.01 e in the median, and by about 0.3 e at most, in perchlorates, where our DFT code's match a calculation with all the electrons."}, "notes": ["A Bader charge is not an oxidation state: in a salt it's usually smaller, and in an alloy it also counts how the atoms share the space.", "Our own script averages the atoms' charges, and gives any maximum of the density on a bond between two like atoms of a non-metal or metalloid to those atoms.", "Electrons between the atoms, as in an electride, count as an atom's unless the density has a maximum there."], "structure": {"cell": {"a": 4.458, "b": 4.668, "c": 23.932}, "sites": [["Sr", "2a", 0, 0, 0], ["Sr", "2a", 0, 0, 0.391], ["Sr", "2b", 0, 0.5, 0.1442], ["Sr", "2b", 0, 0.5, 0.7505], ["Zn", "2a", 0, 0, 0.546], ["Ga", "2a", 0, 0, 0.851], ["Ga", "2b", 0, 0.5, 0.2913], ["Ga", "2b", 0, 0.5, 0.6008]], "relaxed_in": "r²SCAN", "starting_structure": "a calculated one, made by putting other elements into a structure from the Materials Project or the Crystallography Open Database and relaxing it with the learned potential PET-OMat"}, "values": {"mean_charges_e": {"Sr": 1.28, "Zn": -1.11, "Ga": -1.33}, "mean_basin_volumes_Å3": {"Sr": 23.7, "Zn": 36.8, "Ga": 39.1}}, "ground_state": {"method": "r²SCAN", "program": "our DFT code", "energy_above_hull_meV_per_atom": 42, "magnetic_order": "none"}, "notes_on_the_results": {"notes": ["The remaining notes are on the crystal's structure and ground state.", "Another structure of this formula, one from Alexandria in space group Pmm2, lies 8 meV per atom below the crystal."]}, "run_times": {"this_property": ["Our DFT code, r²SCAN single point with Bader charges (8 atoms, 432 k-points): 59 s on 4 vCPUs (AMD EPYC)."]}}